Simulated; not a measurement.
{"formula": "ScTaIr2", "space_group": "Pm", "property": "plasma frequency and Fermi velocity", "method": {"name": "r²SCAN", "program": "The DFT code and BoltzTraP2 26.3.1", "known_error": "In our tests on 28 metals, its plasma frequencies missed the measured ones by 13% in the median and were mostly too high, most of all in the magnets Fe and FeSn, at 1.7 and 2.6 times the measured."}, "notes": ["BoltzTraP2 interpolated the bands from 858 irreducible k-points. The sums over the Fermi surface are at 300 K, without spin–orbit coupling. The plasma frequency is Drude's, unscreened. All electrons are taken to have one mean free path λ, which isn't calculated. Correlations that make electrons heavier are left out."], "structure": {"cell": {"a": 2.971, "b": 4.578, "c": 4.856, "beta": 95.19}, "sites": [["Sc", "1a", 0, 0, 0], ["Ta", "1b", 0.103, 0.5, 0.5605], ["Ir", "1a", 0.5811, 0, 0.4763], ["Ir", "1b", 0.4983, 0.5, 0.0709]], "relaxed_in": "r²SCAN", "starting_structure": "a calculated one from the Alexandria database"}, "values": {"plasma_frequency_eV": 4.6, "rms_fermi_velocity_1e5_m_per_s": 5.21, "resistivity_times_mean_free_path_1e-16_ohm_m2": 12.7, "lowest_plasma_frequency_eV": 3.92, "highest_plasma_frequency_eV": 4.98, "resistivity_times_mean_free_path_along_best_axis_1e-16_ohm_m2": 11.1, "resistivity_times_mean_free_path_along_worst_axis_1e-16_ohm_m2": 16.7}, "ground_state": {"method": "r²SCAN", "program": "dft", "energy_above_hull_meV_per_atom": 85, "magnetic_order": "none"}, "notes_on_the_results": {"notes": ["The plasma frequency is 4.98 eV at 2° from the normal to the bc plane, 4.82 along b and 3.92 at 2° from c, with a root mean square of 4.60. On their own k-mesh, these sums have 0.49 states per eV and atom at the Fermi level.", "The resistivity times λ is 11.1 × 10⁻¹⁶ Ω m² along b, 11.7 normal to the bc plane and 16.7 along c, with a harmonic mean of 12.7."]}, "run_times": {"this_property": ["r²SCAN single point with band energies, 2 runs (4 atoms, 686 k-points): 38 s (bands at 328 k-points) and 43 s (bands at 320 k-points) on 4 vCPUs (Intel Xeon).", "r²SCAN single point with band energies (4 atoms, 686 k-points, bands at 858 k-points): 14 s on 16 vCPUs (Intel Xeon).", "BoltzTraP2, band interpolation and Boltzmann transport, 2 runs (4 atoms, 5 bands): 6 s (328 irreducible k-points) and 8 s (858 irreducible k-points) on 4 vCPUs (AMD EPYC).", "Together these used 10 vCPU-minutes."]}}